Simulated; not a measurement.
{"formula": "C12H24N6O6S4", "space_group": "P-1", "property": "spin–orbit splittings at the band edges", "method": {"name": "r²SCAN with spin–orbit coupling", "program": "dft", "known_error": "In our tests on 11 semiconductors with no atom heavier than tellurium, r²SCAN's split-off energies were typically 5% under the measured ones (in Carrier and Wei, arXiv:cond-mat/0403409), while its gaps are usually too narrow, and its spin splittings have had only one test against measurement (Sakano et al., arXiv:1205.3005)."}, "notes": ["The bands, and so the gap, were made self-consistent with spin–orbit coupling, with no atom moved.", "The crystal has an inversion, which with time reversal keeps every level twofold, so no band's spins are split.", "Coordinates of k are in the reciprocal axes of the conventional cell.", "The remaining notes are on the crystal's structure and ground state.", "In a crystal of molecules, the gap in r²SCAN+rVV10 was typically 35 to 45% narrower than by G₀W₀ in our tests."], "values": {"r²SCAN_gap_without_the_coupling_eV": 3.69, "r²SCAN_gap_with_the_coupling_eV": 3.69, "valence_top_at": "near k = (0, 0.5, −0.33)", "conduction_bottom_at": "near k = (0, 0.5, −0.33)", "valence_spin_splitting_meV": 0, "valence_spin_splitting_coefficient_α_eV_Å": 0, "conduction_spin_splitting_meV": 0, "conduction_spin_splitting_coefficient_α_eV_Å": 0}, "structure": {"cell": {"a": 7.217, "b": 7.521, "c": 10.811, "alpha": 96.49, "beta": 99.51, "gamma": 118.31}, "sites": [["C", "2i", 0.0163, 0.4674, 0.1645], ["C", "2i", 0.0463, 0.5678, 0.0603], ["C", "2i", 0.0983, 0.7425, 0.8782], ["C", "2i", 0.3476, 0.2627, 0.8593], ["C", "2i", 0.405, 0.1526, 0.3658], ["C", "2i", 0.4789, 0.4897, 0.9272], ["H", "2i", 0.0746, 0.5435, 0.2648], ["H", "2i", 0.1433, 0.8559, 0.8196], ["H", "2i", 0.138, 0.1781, 0.3668], ["H", "2i", 0.1493, 0.8795, 0.3783], ["H", "2i", 0.1894, 0.1864, 0.8822], ["H", "2i", 0.3041, 0.8292, 0.6322], ["H", "2i", 0.3091, 0.5991, 0.6409], ["H", "2i", 0.3691, 0.4051, 0.3592], ["H", "2i", 0.3665, 0.4362, 0.1001], ["H", "2i", 0.3877, 0.8746, 0.3734], ["H", "2i", 0.3904, 0.5686, 0.8973], ["H", "2i", 0.4351, 0.1821, 0.8867], ["O", "2i", 0.1645, 0.3164, 0.648], ["O", "2i", 0.1662, 0.9924, 0.6424], ["O", "2i", 0.502, 0.3113, 0.656], ["N", "2i", 0.2935, 0.2513, 0.3583], ["N", "2i", 0.3057, 0.9534, 0.3713], ["N", "2i", 0.3857, 0.7501, 0.6345], ["S", "2i", 0.1712, 0.8214, 0.0439], ["S", "2i", 0.2914, 0.2187, 0.6888]], "relaxed_in": "r²SCAN+rVV10", "starting_structure": "a measured one from the Crystallography Open Database"}, "ground_state": {"method": "r²SCAN+rVV10", "program": "dft", "energy_above_hull_meV_per_atom": 119, "magnetic_order": "none"}, "notes_on_the_results": {"notes": ["Without the coupling, neither edge is a threefold level that lies clear of the other bands, so no split-off energy is given."]}, "run_times": {"this_property": ["r²SCAN single point, 2 runs (52 atoms): 8 s (18 k-points) and 17 s (90 k-points) on 16 vCPUs.", "r²SCAN single point with band energies, 2 runs (52 atoms, 18 k-points): 11 s (bands at 32 k-points) and 14 s (bands at 87 k-points) on 16 vCPUs (AMD EPYC).", "r²SCAN+SOC single point with band energies (52 atoms, 18 k-points, with a search for the band edges over many further k-points): 21 s on 16 vCPUs (AMD EPYC).", "Together these used 19 vCPU-minutes."]}}